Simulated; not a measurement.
{"formula": "Ba3Sc2NpO9", "space_group": "P-3m1", "property": "magnetic ordering temperature, exchange couplings and magnons", "method": {"name": "r²SCAN+U (U = 1 eV on Np) fit to collinear orders' energies, with a classical Monte Carlo", "program": "The DFT code and UppASD 6.0.2", "known_error": "Our tests had too few crystals with such spins to give its error."}, "notes": ["These values belong to the calculated collinear order, which may well not be the real one, and another order would have others.", "The couplings are from the energies of collinear orders, with the relaxed crystal held. 6 runs were made, in cells of up to 30 atoms. The k-meshes have 24 to 36 points.", "The Curie–Weiss temperature is much rougher than an ordering temperature, and can have the wrong sign where couplings compete.", "With the same couplings, quantum spins S would have mean-field and Curie–Weiss temperatures (S + 1)/S times as large as these classical ones.", "With a U the couplings and magnons may still be too strong. Classical spins order too low, which can hide that in the temperature.", "The remaining notes are on the crystal's structure and ground state.", "The ground state's moments on neptunium are the spins alone, without the orbital moments that spin–orbit coupling brings. The real moments on neptunium, and their order, may be quite different, or they may vanish.", "With spin–orbit coupling a gap in r²SCAN+U is usually too narrow, so it needn't be nearer the real one than the gap without.", "r²SCAN+U can choose the wrong magnetic order, or give one to a crystal that really has none."], "caution": "Some of these results are doubtful; see the notes after them.", "structure": {"cell": {"a": 5.929, "c": 7.308}, "sites": [["Ba", "1a", 0, 0, 0], ["Ba", "2d", "1/3", "2/3", 0.3174], ["Sc", "2d", "1/3", "2/3", 0.8489], ["Np", "1b", 0, 0, 0.5], ["O", "3e", 0.5, 0, 0], ["O", "6i", 0.1641, 0.8359, 0.663]], "relaxed_in": "r²SCAN+U (U = 1 eV on Np)", "starting_structure": "a calculated one from the Alexandria database"}, "values": {"curie_temperature_K": null}, "ground_state": {"method": "r²SCAN+U", "program": "dft", "energy_above_hull_meV_per_atom": 0, "magnetic_order": "ferromagnetic", "kind_of_order_is_decided_in_this_method": false}, "notes_on_the_results": {"notes": ["The fit is too poor for any of the figures below to be given as a value. Such a misfit comes from couplings of more than two spins, from orbitals that are filled differently in different orders, or from longer couplings than could be fitted.", "They are fitted to E = −Σ J e·e over pairs of unit vectors, so a positive J favours parallel spins. There are 2 couplings, out to 7.3 Å, which take in those of longer bonds. The fit misses the energies by 0.02 meV per spin, where those energies span 0.14 meV per spin. The spins are Np 1.0 μB, by the orders' net moments. Spin–orbit coupling is left out, and the functional describes the f moments of Np badly, so what follows may be far from the truth.", "The chief couplings in meV, each with the first atom's number of such neighbours: Np–Np −0.02 (6 at 5.93 Å), −0.04 (2 at 7.31 Å).", "All of one atom's couplings add up to: Np −0.18 meV.", "Cooled in UppASD, the model ends in a spiral with a period of about 7.6 Å, 0.15 meV per spin below this order. In that state the Np–Np pairs at 5.93 Å that are parallel in this order have a mean cosine of −0.50, and the Np–Np pairs at 7.31 Å that are parallel in this order have a mean cosine of −1.00.", "In a classical Monte Carlo (UppASD) the cooled state orders at 0.27 K, against 0.49 K in mean field. That state isn't the collinear order that was calculated. The Curie–Weiss temperature is −0.69 K for these classical spins.", "The remaining notes are on the crystal's structure and ground state.", "The magnetic order is undecided, since the lowest states are too close to rank with confidence."]}, "run_times": {"this_property": ["r²SCAN+U single point, 4 runs (30 atoms, 24 k-points, spin-polarised): 25 to 42 s each on 16 vCPUs (Intel Xeon), summing to 2.1 min.", "r²SCAN+U single point, 2 runs (30 atoms, 36 k-points, spin-polarised): 60 to 72 s each on 4 vCPUs (Intel Xeon).", "UppASD, classical Heisenberg Monte Carlo temperature scan with the model's ground state (1 spin and 4 couplings per cell, supercells of some thousands of spins): 54 s on 16 vCPUs (AMD EPYC).", "Together these used 58 vCPU-minutes."]}}